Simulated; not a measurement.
{"formula": "MgIrSi", "space_group": "Pnma", "property": "relaxed structure and formation energy", "method": {"name": "r²SCAN", "program": "our DFT code", "known_error": "On alloys and other crystals with few anions or none in our tests, it missed measured formation enthalpies by 0.05 eV per atom and volumes by 1.5% on average. Its competing phases and elements may have used any of our builds. Put on one zero, their energies agreed within 0.13 meV per atom in nine of ten, but about one magnetic run in fifty ended in another state."}, "notes": ["A learned potential took the relaxation's first steps, and DFT finished it. No distortion of lower symmetry was looked for, except any that an order of spins or orbitals brings, so the crystal may be unstable against one.", "The values with spin–orbit coupling rest on a further run, with no atom moved. All the others leave it out. In our tests on six compounds, our DFT code and VASP differed by 0.01 eV per atom on average in the coupling's effect on the formation energy.", "The hull is built from a list of measured and predicted phases of these elements, in the same method. Most of those were relaxed by a learned potential and then loosely by DFT, which in a few left the potential's cell as it was.", "In our tests the cohesive energies of 22 transition metals missed by 0.4 eV per atom on average, and a compound carries its elements' errors in proportion.", "The states at the Fermi level are averaged over about 0.1 eV.", "The formation energy is relative to hcp Mg, fcc Ir and diamond Si.", "Our list of phases has no other structure of this formula, so none was compared."], "values": {"formation_energy_eV_per_atom": -0.757, "energy_above_hull_meV_per_atom": 0, "cohesive_energy_eV_per_atom": 5.26, "band_gap_eV": 0.0, "states_at_fermi_level_per_eV_per_atom": 0.35, "unenhanced_sommerfeld_coefficient_mJ_per_K2_per_mol_of_atoms": 0.82, "density_g_per_cm3": 8.81, "volume_Å3_per_atom": 15.36, "magnetic_order": "none", "formation_energy_with_spin_orbit_eV_per_atom": -0.745, "band_gap_with_spin_orbit_eV": 0.0, "states_at_fermi_level_with_spin_orbit_per_eV_per_atom": 0.35, "dimensions_of_bonding": 3, "is_polar": false, "nearest_neighbours_Å": {"Ir–Si": 2.39, "Mg–Si": 2.75}, "neighbours": {"Mg": "5 Si (2 at 2.75, 1 at 2.82 and 2 at 2.87 Å), 6 Ir at 2.78 to 3.08 Å and 2 Mg at 3.11 Å", "Ir": "4 Si (2 at 2.39, 1 at 2.41 and 1 at 2.45 Å), 6 Mg at 2.78 to 3.08 Å and 2 Ir at 2.97 Å", "Si": "4 Ir (2 at 2.39, 1 at 2.41 and 1 at 2.45 Å) and 5 Mg (2 at 2.75, 1 at 2.82 and 2 at 2.87 Å)"}, "shortest_distances_of_other_pairs_Å": {"Si–Si": 3.68}, "lowest_mixture_of_other_formulas": [{"formula": "MgIr2Si2", "space_group": "P4/nmm", "share_of_atoms": 0.556, "formation_energy_eV_per_atom": -0.719, "structure_is_from": "Alexandria"}, {"formula": "Mg2IrSi", "space_group": "P6_3/mmc", "share_of_atoms": 0.444, "formation_energy_eV_per_atom": -0.642, "structure_is_from": "OQMD"}], "energy_above_that_mixture_meV_per_atom": -72}, "structure": {"cell": {"a": 6.585, "b": 4.016, "c": 6.973}, "sites": [["Mg", "4c", 0.0116, 0.25, 0.1696], ["Ir", "4c", 0.1582, 0.25, 0.5488], ["Si", "4c", 0.297, 0.25, 0.8683]], "relaxed_in": "r²SCAN", "before_relaxation": {"source": "a calculated one from the Open Quantum Materials Database", "space_group": "Pnma", "cell": {"a": 6.614, "b": 4.037, "c": 7.029}, "sites": [["Mg", "4c", 0.0122, 0.25, 0.1688], ["Ir", "4c", 0.1586, 0.25, 0.549], ["Si", "4c", 0.2964, 0.25, 0.8678]]}}, "notes_on_the_results": {"notes": ["The relaxed crystal is itself among the listed phases, one from OQMD.", "No lower state came from starting with parallel spins."]}, "run_times": {"relaxation_and_ground_state": ["The learned potential PET-MAD, first guess at the structure, which DFT may not use (12 atoms): 11 s on 4 vCPUs (Intel Xeon).", "Our DFT code, r²SCAN single point, 4 runs (12 atoms): from 8 s (168 k-points, light settings) to 16 s (168 k-points, spin-polarised, light settings) on 4 vCPUs (AMD EPYC), summing to 55 s.", "Our DFT code, r²SCAN single point (12 atoms, 504 k-points): 8 s on 16 vCPUs (AMD EPYC).", "Our DFT code, r²SCAN relaxation (12 atoms, 224 k-points, 6 steps): 11 s on 16 vCPUs (AMD EPYC).", "Our DFT code, r²SCAN single point with band energies (12 atoms, 224 k-points, bands at 224 k-points): 10 s on 16 vCPUs (AMD EPYC).", "Our DFT code, r²SCAN single point with density of states (12 atoms, 108 k-points, 864-point k-mesh for the density of states): 9 s on 16 vCPUs (AMD EPYC).", "Our DFT code, r²SCAN+SOC single point with density of states (12 atoms, 108 k-points, 864-point k-mesh for the density of states): 23 s on 16 vCPUs (AMD EPYC).", "Together these used 21 vCPU-minutes."]}}